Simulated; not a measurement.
{"material": "AlN with La on 8.33% of the cation sites, with the dopants in quasi-random arrangement 3, stress-free", "series": ["AlN with 4 La on cation sites, in a cell of 48 formula units, stress-free: the dopants' arrangement changes", "AlN with 4 X on cation sites, in a cell of 48 formula units, with the dopants in quasi-random arrangement 3, stress-free: the element X changes", "AlN with n La on cation sites, in a cell of 48 formula units, with the dopants in quasi-random arrangement 3, stress-free: the number n changes"], "method": "Plane-wave PAW DFT in our DFT code, with static nuclei, in a neutral periodic cell of 48 formula units, Al44La4N48. Structures were searched with the learned potential PET-MAD, which also proposed the steps, and relaxed on r²SCAN+rVV10's forces at the k-point (¼, ¼, ¼). Values in r²SCAN, PBEsol and LDA are each relaxed again in that functional, on its own lattice, and HSE06's are single points on the r²SCAN+rVV10 structures. Energies, gaps and charges are taken on four k-points that include Γ, after a search for lower electronic states, which also tries spin in the main method, and in the others if the gap is narrow. A gap is between the last filled and the first empty level there, a defect's included. The smooth cutoff is centred at 570 eV, or 510 eV in HSE06. The cell's size and c/a are free, and it keeps its hexagonal shape. The cations are in one fixed quasi-random arrangement. Coordinations are Hoppe's effective ones, with their weighted bond lengths. The dopants' and vacancies' sites aren't searched again in the reversed state, so it can differ in energy. Uniform reversal is a climbing elastic band on which the columns of atoms along c are held in step. The atoms are otherwise free. A barrier is its top over the starting state. That top wasn't tested for a second unstable direction, so a lower way may lie beside it. The polarisation is half the charge that a reversal moves along c, by Berry phases. Those phases, and the images' and the reversed state's energies, are at (¼, ¼, ¼). The steepest slope is the field along c at which the band's own path would run downhill throughout. Nothing is relaxed in a field, so it only estimates the intrinsic coercive field. Real films switch by nuclei and moving walls, at lower fields. The free path holds no atoms, and its barrier depends on the cell's size. It was searched with PET-MAD, on which its way between the saddles rests. The other methods have only the saddle that is highest in the main one.", "known_errors": ["The checks against measurements give mean differences, for r²SCAN+rVV10 unless another method is named. Our marks were set beforehand. A value's is in brackets, and changes between compositions or stresses have to be within 50% of their size, with 80% going the right way.", "The polarisation, against the remanent one of AlScN, AlBN, AlYN, AlGdN, GaScN and ZnMgO films: 7% off on 15 values (mark 10%); the changes are 37% off; 6 of 6 go the right way. This met our marks.", "The steepest slope of a uniform reversal's energy against its polarisation, in stress-free cells, against alloy films' coercive fields: 4.0 times as large on 9 values (mark 50%). This missed our marks. In clamped AlScN it's 6 times. Films switch by nuclei and moving walls.", "That slope's relative changes, against those of coercive fields: the changes are 39% off; 12 of 14 go the right way. This met our marks.", "Barriers have no measured values. Other dopants weren't checked, nor the effects of vacancies.", "VASP's r²SCAN+rVV10 differs by 1% on 6 barriers (of 228 meV per formula unit on average).", "In undoped crystals, on 24 barriers (of 409 meV per formula unit on average), the differences from the RPA are 3% for r²SCAN+rVV10, 4% for r²SCAN, 8% for PBEsol, 4% for LDA and 2% for HSE06.", "The free path is searched twice, the second time harder, and the lower sound one is kept. ", "Our DFT code warns that the Berry phases' mesh is coarse, but 2×2×4 k-points changed 7 polarisations by 0.2% at most.", "Another quasi-random arrangement of the dopants changed 12 uniform barriers by 4% on average, and 19 meV per formula unit at most."], "starting_state": {"r²SCAN+rVV10": {"a_A": 3.173, "c_A": 5.083, "c_over_a": 1.602, "mean_u": 0.3821, "least_and_most_buckling_of_a_column_A": [0.34, 0.71], "volume_per_cation_site_A3": 22.17, "by_element": {"Al": {"coordination": 4.0, "bond_A": 1.905, "bader_charge_e": 2.49}, "La": {"coordination": 4.0, "bond_A": 2.307, "bader_charge_e": 1.79}, "N": {"coordination": 3.7, "bond_A": 1.908, "bader_charge_e": -2.43}}}, "gap_eV": {"r²SCAN+rVV10": 3.34, "HSE06": 4.19}}, "uniform_reversal": {"by the layered hexagonal structure": {"motion": "Each buckled layer flattens, and buckles the other way.", "barrier_meV_per_formula_unit": {"r²SCAN+rVV10": 285.1, "r²SCAN": 292.9, "PBEsol": 237.4, "LDA": 240.4, "HSE06": 278.9}, "polarisation_uC_per_cm2": {"r²SCAN+rVV10": 128.0, "r²SCAN": 127.7, "PBEsol": 126.9, "LDA": 128.9}, "steepest_slope_as_a_field_there_and_back_MV_per_cm": {"r²SCAN+rVV10": [31.6, 33.9], "r²SCAN": [32.2, 34.6], "PBEsol": [27.3, 29.3], "LDA": [27.9, 29.9]}, "reversed_state's_energy_meV_per_formula_unit": {"r²SCAN+rVV10": -2.3, "r²SCAN": -2.5, "PBEsol": -2.1, "LDA": -1.9}, "r²SCAN+rVV10": {"anions'_mean_travel_against_the_cations_A": 1.197, "effective_charge_of_an_anion_over_that_travel_e": -2.96, "images": {"charge_switched_uC_per_cm2": [0.0, 7.2, 18.1, 33.8, 57.0, 90.1, 132.6, 170.5, 201.2, 223.5, 238.8, 249.2, 256.0], "energy_meV_per_formula_unit": [0.0, 16.6, 62.7, 128.7, 203.4, 264.0, 285.4, 265.6, 206.6, 131.0, 62.7, 15.0, -2.3], "largest_force_left_eV_per_A": 0.07}}, "top": {"r²SCAN+rVV10": {"a_A": 3.363, "c_A": 4.336, "c_over_a": 1.29, "mean_u": 0.5037, "least_and_most_buckling_of_a_column_A": [-0.03, 0.0], "volume_per_cation_site_A3": 21.23, "by_element": {"Al": {"coordination": 4.3, "bond_A": 1.948, "bader_charge_e": 2.51}, "La": {"coordination": 4.8, "bond_A": 2.31, "bader_charge_e": 1.76}, "N": {"coordination": 4.1, "bond_A": 1.952, "bader_charge_e": -2.45}}}, "gap_eV": {"r²SCAN+rVV10": 2.67, "HSE06": 3.43}}}}, "lowest_free_path_found": {"search": "PET-MAD relaxed 10 paths, towards 1 reversed state. The one that was kept, by its r²SCAN+rVV10 top, began as the route by the layered hexagonal structure, taken by single columns. It has 20 high summits in PET-MAD, of which r²SCAN+rVV10 refined 1.", "barrier_meV_per_formula_unit": {"r²SCAN+rVV10": 63.9, "r²SCAN": 59.6, "PBEsol": 65.0, "LDA": 68.0, "HSE06": 60.2}, "r²SCAN+rVV10": {"barrier_eV_per_cell": 3.07, "barrier_over_the_lowest_uniform_one": 0.22, "columns_at_the_top": {"under a fifth of the way": 9, "on their way": 1, "over four fifths of the way": 14}}, "top": {"r²SCAN+rVV10": {"a_A": 3.179, "c_A": 5.175, "c_over_a": 1.628, "mean_u": 0.5233, "least_and_most_buckling_of_a_column_A": [-0.73, 0.74], "volume_per_cation_site_A3": 22.65, "by_element": {"Al": {"coordination": 3.9, "bond_A": 1.898, "bader_charge_e": 2.49}, "La": {"coordination": 4.1, "bond_A": 2.335, "bader_charge_e": 1.82}, "N": {"coordination": 3.7, "bond_A": 1.901, "bader_charge_e": -2.44}}}, "gap_eV": {"r²SCAN+rVV10": 3.13, "HSE06": 3.94}}}, "changes": {"from": "AlN with La on 8.33% of the cation sites, stress-free", "the barrier to uniform reversal by the layered hexagonal structure, in meV per formula unit": {"r²SCAN+rVV10": 10.5, "r²SCAN": 10.3, "PBEsol": 9.8, "LDA": 10.4, "HSE06": 10.2, "methods_agree_on_the_sign": "yes"}, "the barrier on the lowest free path found, in meV per formula unit": {"r²SCAN+rVV10": 8.0, "r²SCAN": 8.5, "PBEsol": 6.9, "LDA": 7.2, "HSE06": 8.0, "methods_agree_on_the_sign": "yes"}, "the polarisation that reverses by the layered hexagonal structure, in μC/cm²": {"r²SCAN+rVV10": 0.7, "r²SCAN": 0.7, "PBEsol": 0.8, "LDA": 0.7, "methods_agree_on_the_sign": "yes"}}, "r²SCAN+rVV10_structure_at_the_top_by_the_layered_hexagonal_structure": {"cell_A": [[10.088, 0.0, 0.0], [0.0, 11.648, 0.0], [0.0, 0.0, 8.673]], "fractional_positions": {"Al": "0.9975 0.0020 0.9535; 0.1610 0.2502 0.9669; 0.9916 0.1707 0.2199; 0.1603 0.4077 0.2185; 0.9877 0.0025 0.4871; 0.1617 0.2556 0.4709; 0.9966 0.1708 0.7199; 0.1592 0.4127 0.7204; 0.9986 0.4962 0.9683; 0.1591 0.7421 0.9488; 0.9886 0.6549 0.2206; 0.9958 0.4960 0.4719; 0.1531 0.7392 0.4915; 0.9935 0.6576 0.7212; 0.1559 0.9130 0.7249; 0.3404 0.0033 0.9577; 0.5047 0.2637 0.9648; 0.3434 0.1841 0.2010; 0.5040 0.4154 0.2197; 0.5022 0.2629 0.4726; 0.3346 0.1804 0.7336; 0.5042 0.4196 0.7188; 0.3290 0.4897 0.9540; 0.5032 0.7426 0.9483; 0.5161 0.9190 0.2219; 0.3295 0.4876 0.4845; 0.5112 0.7443 0.4887; 0.3316 0.6591 0.7187; 0.5020 0.9115 0.7163; 0.8349 0.2600 0.9674; 0.6699 0.1755 0.2369; 0.8302 0.4181 0.2206; 0.6722 0.9992 0.4737; 0.8359 0.2550 0.4720; 0.6682 0.1762 0.7046; 0.8318 0.4176 0.7190; 0.6681 0.5010 0.9680; 0.8390 0.7431 0.9664; 0.6748 0.6680 0.2192; 0.8339 0.9110 0.2362; 0.6687 0.5011 0.4713; 0.8345 0.7440 0.4748; 0.6724 0.6619 0.7201; 0.8352 0.9100 0.7084", "La": "0.1658 0.9209 0.2210; 0.3294 0.0106 0.4658; 0.3414 0.6581 0.2206; 0.6725 0.0065 0.9704", "N": "0.9726 0.0142 0.2257; 0.1612 0.2432 0.2154; 0.0005 0.1683 0.4767; 0.1577 0.4163 0.4746; 0.9905 0.0059 0.7211; 0.1620 0.2497 0.7264; 0.9934 0.1681 0.9669; 0.1616 0.4144 0.9682; 0.9968 0.4931 0.2216; 0.1393 0.7343 0.2223; 0.9935 0.6566 0.4797; 0.1336 0.9001 0.5007; 0.9966 0.4945 0.7224; 0.1593 0.7410 0.7254; 0.9971 0.6574 0.9653; 0.1645 0.9170 0.9455; 0.3755 0.0224 0.1891; 0.5094 0.2568 0.2220; 0.3335 0.2030 0.4714; 0.5050 0.4245 0.4766; 0.3362 0.0101 0.7372; 0.5033 0.2561 0.7193; 0.3365 0.1818 0.9650; 0.5000 0.4248 0.9658; 0.3304 0.4638 0.2246; 0.5314 0.7637 0.2222; 0.3309 0.6620 0.4968; 0.5187 0.9039 0.4856; 0.3294 0.4887 0.7176; 0.5050 0.7415 0.7178; 0.3319 0.6578 0.9451; 0.4821 0.8985 0.9541; 0.6742 0.0052 0.2497; 0.8336 0.2562 0.2287; 0.6662 0.1743 0.4737; 0.8306 0.4185 0.4712; 0.6718 0.0048 0.7007; 0.8343 0.2549 0.7151; 0.6691 0.1993 0.9705; 0.8338 0.4205 0.9724; 0.6653 0.5030 0.2189; 0.8358 0.7458 0.2273; 0.6717 0.6615 0.4767; 0.8339 0.9099 0.4769; 0.6694 0.4990 0.7242; 0.8338 0.7462 0.7182; 0.6711 0.6653 0.9662; 0.8603 0.8988 0.9715"}}, "run_times": ["one route's r²SCAN+rVV10 relaxations and elastic bands in our DFT code, with starts and steps from PET-MAD (96 atoms): 1,365 s on 8 vCPUs (Intel Xeon).", "a search for paths with PET-MAD, and its r²SCAN+rVV10 saddles in our DFT code, 2 runs (96 atoms): 2,317 to 4,330 s each on 16 vCPUs (AMD EPYC, Intel Xeon).", "r²SCAN+rVV10 single points in our DFT code, with a search for lower electronic states and Bader charges (96 atoms): 528 s on 8 vCPUs (Intel Xeon).", "the phases, bands and saddle relaxed again in r²SCAN, in our DFT code, with steps from PET-MAD (96 atoms): 371 s on 8 vCPUs (Intel Xeon).", "r²SCAN single points in our DFT code, with a search for lower electronic states (96 atoms): 94 s on 8 vCPUs (Intel Xeon).", "the phases, bands and saddle relaxed again in PBEsol, in our DFT code, with steps from PET-MAD (96 atoms): 372 s on 8 vCPUs (Intel Xeon).", "PBEsol single points in our DFT code, with a search for lower electronic states (96 atoms): 90 s on 8 vCPUs (Intel Xeon).", "the phases, bands and saddle relaxed again in LDA, in our DFT code, with steps from PET-MAD (96 atoms): 501 s on 8 vCPUs (Intel Xeon).", "LDA single points in our DFT code, with a search for lower electronic states (96 atoms): 138 s on 8 vCPUs (Intel Xeon).", "HSE06 single points in our DFT code, with a search for lower electronic states (96 atoms): 1,850 s on 16 vCPUs (Intel Xeon).", "r²SCAN+rVV10 single points in our DFT code, with a search for lower electronic states and Berry phases (96 atoms): 174 s on 8 vCPUs (Intel Xeon).", "r²SCAN single points in our DFT code, with a search for lower electronic states and Berry phases (96 atoms): 136 s on 8 vCPUs (Intel Xeon).", "PBEsol single points in our DFT code, with a search for lower electronic states and Berry phases (96 atoms): 122 s on 8 vCPUs (AMD EPYC).", "LDA single points in our DFT code, with a search for lower electronic states and Berry phases (96 atoms): 68 s on 8 vCPUs (AMD EPYC)."]}